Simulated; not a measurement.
{"title": "On bare rutile SnO₂(110), one Sn atom takes 2 dmae", "sort": "removal by an acid", "process": "A model of a step in thermal atomic layer etching. Materials and reagents are varied systematically, so this pair needn't be a known or workable etch.", "surface": "bare rutile SnO₂(110). The reacting atom is one of the top Sn atoms, chosen for its low coordination. It starts with 5 O as neighbours.", "notation": "Each energy is that of its equation's right side less the left, so it's negative where energy is released. What isn't in square brackets is a gas. dmae is 2-dimethylaminoethoxide.", "series": [{"series": "On oxides, a metal atom takes 2 dmae", "what_changes": "the surface", "here": "bare rutile SnO₂(110)"}, {"series": "On the (110) face of a rutile dioxide, a metal atom takes 2 dmae", "what_changes": "the compound", "here": "SnO₂"}, {"series": "On bare rutile SnO₂(110), one Sn atom takes 2 of an anionic ligand", "what_changes": "the ligand", "here": "dmae"}, {"series": "On bare rutile SnO₂(110), one Sn atom takes one dmae after another", "what_changes": "their number", "here": 2}], "method": {"slab": "The slab was cut from the bulk crystal, with 4 trilayers, of which the lowest 2 are held. Its back is bare and relaxed. For this record DFT relaxed all but the 72 held atoms of the slab's 144 (Sn₄₈O₉₆), in a periodic cell of 11.71 by 11.71 Å at 70° (1.29 nm²) that is 32.5 Å high.", "dft": "Plane-wave PAW DFT in our DFT code, with a cutoff of 570 eV (around which the plane waves fade out), the Γ point alone, Gaussian smearing of 0.02 eV and a dipole correction. Each gas is one molecule in a box, at the same cutoff. Structures were converged on r²SCAN+rVV10's own forces, to 0.03 eV/Å unless a doubt says otherwise, by our optimiser, in which a learned potential only chooses the next point. Each energy is then a single point with a search for lower electronic states, magnetic ones included. The values in HSE06-D3(BJ), rev-vdW-DF2, RPBE and ωB97M-V are such single points on r²SCAN+rVV10's structures, and not those methods' own minima or saddles. RPBE has no dispersion term, so can put a state that dispersion binds, as it does a large adsorbed molecule, far too high.", "search": "Each changed surface was searched with the potential PET-MAD-S 1.6, learned from r²SCAN without spin, with D3(BJ) added, in 432 relaxations from random starts, short hot dynamics, ligands placed anew, hops of anions and hops of protons. Only forms in which every ligand is whole and bonded to the reacting atom, and no other metal atom has moved by over 1.6 Å, were counted. Those counts include a deeper search, from new starts and with more moves of anions, for the surface with 1 dmae on its Sn atom and 1 H on its O atoms and the surface with 2 dmae on its Sn atom and 2 H on its O atoms. Molecules' shapes and spins were searched with the learned potential OrbMol-v2. DFT relaxed the lowest one or few of each, and its own lowest is given. A lower form may exist."}, "known_errors": ["This sort missed our check against whether acetylacetone etches oxide powders continuously, a little or not at all, which tests only an order. Over 9 cases, the energy of an atom's whole removal from one flat face in r²SCAN+rVV10 put 7 of 20 like pairs (35%) in the measured order, where the mark was 75% and chance gives 50%. So these energies alone don't tell which oxides an acid etches. No other acid was tested. Split afterwards, 4 of 6 pairs of one valence were right, but only 3 of the other 14. The likely reason is that these energies lack the entropy of the gas that is used up, and so favour a metal that takes more ligands.", "A search with twice the effort and another seed led DFT to a form of one of the changed surfaces over 0.1 eV lower in 11 of 46 repeated cases (by up to 1.33 eV). Those repeats were made without any deeper search. On halides, slabs with 1.5 to 2.1 times the atoms changed 12 cases' energies by 0.076 eV on average (2.1% of their mean size), and by at most 0.22. VASP, on the same structures and where it found the same total moments, changed 26 cases' energies by 0.035 eV on average (1.3% of their mean size), and by at most 0.18. A finer k-mesh changed 24 cases' energies by 0.007 eV on average (0.2% of their mean size), and by at most 0.08.", "With two or more ligands on the atom, one search alone can miss a far lower form. ", "Molecules and crystals passed our check of the changes between like cases, against measured or tabulated enthalpies, which include the vibrations that these energies lack. r²SCAN+rVV10's mean errors, with their shares of the enthalpies' mean size, were 0.17 eV (5%) for 19 sublimations of halides, 0.10 eV (9%) for 13 gaseous dimers and adducts, 0.31 eV (33%) for 9 gas reactions that each exchange two to four F for Cl (half of it from InF₃ alone) and 0.33 eV (35%) for 4 reactions that form gaseous acetylacetonates. In the first two groups its values mostly lie above the enthalpies. On r²SCAN+rVV10's structures the four shares were 4, 8, 50 and 52% in HSE06-D3(BJ); 11, 10, 39 and 46% in rev-vdW-DF2; 43, 42, 41 and 53% in RPBE; 4, 5, 35 and 24% in ωB97M-V.", "Energies are electronic ones, extrapolated to no smearing, with no zero-point, thermal or entropy terms and no spin–orbit coupling. They hold for this slab and coverage, and the slab's size wasn't varied for this case.", "These are differences between minima. No barrier was calculated, nor any decomposition of the ligands, and each gas is the one written molecule, though some would condense or form larger ones."], "doubts": ["Binding on this face changes with the number of layers. On the bare slab, split water is bound about 0.1 eV (6%) more weakly than with five or six.", "Some of these results are doubtful; see the notes after them."], "values": [{"quantity": "energy to take up the last ligand from its acid", "definition": "[the surface with 1 dmae on its Sn atom and 1 H on its O atoms] + Hdmae → [the surface with 2 dmae on its Sn atom and 2 H on its O atoms]", "eV": {"r²SCAN+rVV10": -0.55, "HSE06-D3(BJ)": -0.44, "rev-vdW-DF2": -0.1, "RPBE": 2.06, "ωB97M-V": -0.64}, "agreement": "The 4 methods with dispersion agree on the sign, and span 0.54 eV, or 98% of r²SCAN+rVV10's value. RPBE, without dispersion, has the opposite sign to r²SCAN+rVV10."}], "notes": ["In the search for the surface with 1 dmae on its Sn atom and 1 H on its O atoms, the learned potential met a form 0.96 eV below its own lowest, in which a ligand broke up or bonded to another atom than a metal's, and which DFT didn't calculate. That form was passed over, so the state may be metastable.", "In the search for the surface with 2 dmae on its Sn atom and 2 H on its O atoms, the learned potential met a form 2.47 eV below its own lowest, in which a ligand was no longer bonded to the reacting atom, and which DFT didn't calculate. That form was passed over, so the state may be metastable.", "With 2 dmae, 1 of the surface's own O has changed site. That state's energy includes this, on which the methods can differ much."], "states": {"about": "All of these are r²SCAN+rVV10's, unless a key names another method. An atom's number is its place in the cell, and a bonded neighbour is any atom within about 1.3 times the sum of the covalent radii. A slab's gap and edges are those of the whole thin slab at its k-points, surface states and underside included, so they aren't the material's own. The dipole is the whole cell's, and is positive where its positive end is on top. Numbers differ from state to state. Positions are those of the reacting atom, its ligands and their bonded neighbours, or of the atoms around a vacancy, with the vacuum along +z.", "each": [{"state": "the starting surface", "formula": "Sn₄₈O₉₆", "bonded_neighbours_Å": {"Sn116": "O104 1.98, O127 2.05, O128 2.05, O134 2.05, O133 2.05"}, "bonds_that_tie_it_to_the_surface_Å": {"Sn116": [1.98, 2.05, 2.05, 2.05, 2.05]}, "bader_charges_e": {"Sn116": 2.53}, "gap_eV": {"r²SCAN+rVV10": 1.44, "HSE06-D3(BJ)": 2.43}, "band_edges_from_the_vacuum_eV": {"r²SCAN+rVV10": {"highest_filled": -7.84, "lowest_empty": -6.4}, "HSE06-D3(BJ)": {"highest_filled": -8.65, "lowest_empty": -6.22}}, "dipole_e_Å": -0.02, "positions_Å": "O104 12.41 4.58 15.33; Sn116 12.40 4.58 17.31; O127 10.38 4.69 17.60; O128 13.00 6.52 17.60; O133 11.81 2.64 17.60; O134 14.43 4.48 17.60"}, {"state": "the surface with 1 dmae on its Sn atom and 1 H on its O atoms", "formula": "Sn₄₈C₄H₁₁NO₉₇", "other_starts_relaxed_by_dft_lie_higher_by_eV": [0.0, 0.35, 0.35], "bonded_neighbours_Å": {"Sn116": "O127 2.04, O133 2.05, O128 2.06, O134 2.08, O104 2.11, N148 2.41", "H161": "O142 1.00"}, "bonds_that_tie_it_to_the_surface_Å": {"Sn116": [2.04, 2.05, 2.06, 2.08, 2.11]}, "ligands'_bonds_to_metal_atoms_Å": ["dmae: O145–Sn115 2.02, N148–Sn116 2.41"], "rise_from_its_starting_place_Å": 0.23, "bader_charges_e": {"Sn116": 2.52, "O145": -1.2, "N148": -1.07, "sum over the ligands": -0.48}, "gap_eV": {"r²SCAN+rVV10": 1.5, "HSE06-D3(BJ)": 2.5}, "dipole_e_Å": 0.82}, {"state": "the surface with 2 dmae on its Sn atom and 2 H on its O atoms", "formula": "Sn₄₈C₈H₂₂N₂O₉₈", "other_starts_relaxed_by_dft_lie_higher_by_eV": [0.48, 0.65, 1.29, 1.43, 1.43, 1.59], "bonded_neighbours_Å": {"Sn116": "O134 2.03, O127 2.04, O128 2.05, O104 2.05, O146 2.07, O163 2.31", "H145": "O143 0.99", "H162": "O133 0.97"}, "bonds_that_tie_it_to_the_surface_Å": {"Sn116": [2.03, 2.04, 2.05, 2.05]}, "ligands'_bonds_to_metal_atoms_Å": ["dmae: O146–Sn116 2.07, N149–Sn117 2.45", "dmae: O163–Sn115 2.23, O163–Sn116 2.31, O163–Sn121 2.30, N166–Sn115 2.44"], "rise_from_its_starting_place_Å": 0.21, "bader_charges_e": {"Sn116": 2.58, "O146": -1.25, "N149": -1.07, "O163": -1.19, "N166": -1.1, "sum over the ligands": -1.04}, "gap_eV": {"r²SCAN+rVV10": 1.4, "HSE06-D3(BJ)": 2.47}, "band_edges_from_the_vacuum_eV": {"r²SCAN+rVV10": {"highest_filled": -5.9, "lowest_empty": -4.5}, "HSE06-D3(BJ)": {"highest_filled": -6.76, "lowest_empty": -4.29}}, "dipole_e_Å": 1.28, "positions_Å": "O104 12.41 4.52 15.48; Sn115 9.62 2.87 17.56; Sn116 12.42 4.74 17.52; Sn117 15.06 6.44 17.49; Sn121 13.06 0.85 17.67; O127 10.38 4.76 17.51; O128 13.04 6.68 17.28; O133 6.99 0.30 19.40; O134 14.43 4.49 17.62; O143 10.53 7.33 18.84; H145 11.10 6.65 19.28; O146 12.33 5.46 19.46; C147 13.05 5.48 20.66; C148 14.56 5.36 20.57; N149 15.27 6.51 19.92; C150 14.79 7.79 20.50; C151 16.69 6.37 20.33; H152 12.78 6.39 21.19; H153 12.74 4.65 21.32; H154 14.92 5.31 21.61; H155 14.87 4.45 20.07; H156 13.79 8.02 20.17; H157 15.45 8.59 20.16; H158 14.85 7.72 21.59; H159 17.29 7.16 19.87; H160 17.06 5.40 20.05; H161 16.75 6.50 21.42; H162 7.64 -0.41 19.49; O163 11.73 2.65 18.23; C164 11.78 2.53 19.72; C165 10.46 2.13 20.32; N166 9.42 3.12 19.98; C167 9.75 4.41 20.62; C168 8.13 2.71 20.56; H169 12.54 1.80 19.99; H170 12.09 3.49 20.08; H171 10.15 1.15 19.97; H172 10.59 2.08 21.41; H173 9.95 4.22 21.69; H174 10.62 4.87 20.17; H175 8.90 5.07 20.52; H176 7.84 1.72 20.24; H177 8.22 2.73 21.65; H178 7.36 3.42 20.26"}, {"state": "Hdmae", "formula": "C₄H₁₁NO", "bonded_neighbours_Å": {"H1": "O2 0.97"}, "bader_charges_e": {"H1": 0.57, "O2": -1.14, "N5": -1.05}}]}, "notes_on_the_results": {"doubts": ["In the surface with 2 dmae on its Sn atom and 2 H on its O atoms the ligands come within 2.8 Å of their periodic images, so its energy is that of a crowded layer."]}, "run_times": ["r²SCAN+rVV10 relaxation in our DFT code, with the learned potential PET-MAD choosing the steps, 14 runs (144 to 178 atoms): 77 to 482 s each on 16 vCPUs (AMD EPYC, Intel Xeon).", "r²SCAN+rVV10 single point in our DFT code, with a search for lower electronic states, 14 runs (144 to 178 atoms): 75 to 1,070 s each on 16 vCPUs (AMD EPYC, AMD EPYC 9755, Intel Xeon, Intel Xeon 6975P-C).", "search for low forms with the learned potential PET-MAD and D3(BJ), 6 runs (147 to 178 atoms): 2,327 to 5,250 s each on 16 vCPUs (AMD EPYC, Intel Xeon).", "search for low forms with the learned potential PET-MAD and D3(BJ) (144 atoms): 1,638 s on 32 vCPUs (Intel Xeon).", "rev-vdW-DF2 single point in our DFT code, with a search for lower electronic states, 3 runs (144 to 178 atoms): 55 to 270 s each on 16 vCPUs (AMD EPYC, AMD EPYC 9755, Intel Xeon).", "RPBE single point in our DFT code, with a search for lower electronic states, 3 runs (144 to 178 atoms): 53 to 252 s each on 16 vCPUs (AMD EPYC, Intel Xeon, Intel Xeon 6975P-C).", "HSE06-D3(BJ) single point in our DFT code, with a search for lower electronic states (144 atoms): 14 s on one H200.", "ωB97M-V single point in our DFT code, with a search for lower electronic states (144 atoms): 31 s on one H200.", "HSE06-D3(BJ) single point in our DFT code, with a search for lower electronic states, 2 runs (161 to 178 atoms): 21 to 22 s each on one H100.", "ωB97M-V single point in our DFT code, with a search for lower electronic states, 2 runs (161 to 178 atoms): 52 to 53 s each on one H100.", "search for a molecule's low forms with the learned potential OrbMol-v2 (17 atoms): 43 s on 8 vCPUs (AMD EPYC).", "r²SCAN+rVV10 relaxation of a molecule in our DFT code, with the learned potential OrbMol-v2 choosing the steps (17 atoms): 22 s on 16 vCPUs (AMD EPYC).", "r²SCAN+rVV10 single point of a molecule in our DFT code, with a search for lower electronic states (17 atoms): 51 s on 8 vCPUs (AMD EPYC).", "rev-vdW-DF2 single point of a molecule in our DFT code, with a search for lower electronic states (17 atoms): 31 s on 8 vCPUs (AMD EPYC).", "RPBE single point of a molecule in our DFT code, with a search for lower electronic states (17 atoms): 18 s on 8 vCPUs (AMD EPYC).", "HSE06-D3(BJ) single point of a molecule in our DFT code, with a search for lower electronic states (17 atoms): 17 s on one H200.", "ωB97M-V single point of a molecule in our DFT code, with a search for lower electronic states (17 atoms): 19 s on one H200."]}